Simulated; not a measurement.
{"material": "amorphous SiO₂/largely crystalline HfO₂ with an oxide layer of 75% Ac and 25% Mg", "family": "dipole layers between amorphous silica and largely crystalline hafnia", "design": {"dopant": "Mg", "codopant": "Ac", "share": 75}, "added_cations_1e14_per_cm2": {"Ac": 5.44, "Mg": 1.81}, "method": "Learned potentials made this structure. NEP89 quenched the two films, and PET-MAD relaxed them, and then, with every mass set to 25 u, melted the middle of the stack at 5000 K, held it at 3200 K for 4.5 ps, cooled it to 1400 K in 9 ps and then to 100 K, and relaxed it. r²SCAN at 500 eV (PAW, Γ point, dipole correction) then relaxed it for up to 12 steps, towards 0.12 eV/Å. Atoms tagged 0 stayed where the potentials put them, and those tagged 2 moved as one body. The undoped stacks' and crystalline oxides' values were calculated beforehand in the DFT code, with the same PAW files. A threshold shift is the vacuum step of a blank, which is the same stack with a layer of HfO₂, less this stack's.", "check_against_measurements": "This method missed its check: for six elements, differences between mean shifts were 0.32 V off, where 0.25 was allowed and predicting no change gives 0.44. That supports a large change's direction, and not its size. The other quantities are unchecked. No measured shift was compared for Ac.", "limits": "There is no silicon channel, gate metal or fixed charge, and the layer was put at the interface by hand. The potentials have no explicit long-range electrostatics. PET-MAD's energies favour large dipoles more than r²SCAN's do, so it probably exaggerates differences between layers. The slab's free faces can set its gap. The melt's height is fixed by an assumed volume for each oxide, which the added thickness mostly repeats.", "note": "This is one small glass. Its step scatters from glass to glass by 0.6 to 1.2 V, depending on the layer, so only the mean of many is a prediction. A state's shares are as the DFT code divides it among the atoms, and another division would give other shares.", "zero_of_the_shifts": "The blank only adds HfO₂ to HfO₂, which should shift nothing, yet its vacuum step lies 0.26 ± 0.05 V from that of the stack with no layer, for an unknown cause. So the zero of these shifts is unsure by about that much, and those from the blank were mostly more negative than the measured ones.", "threshold_shift_of_all_cells_V": {"mean": -0.437, "standard_error": 0.076, "cells": 127, "mean_from_the_stack_with_no_layer": -0.168}, "r2SCAN": {"vacuum_step_hafnia_less_silica_eV": -0.01, "slab_gap_eV": 3.494, "highest_filled_state_shares": {"O": 0.94, "Si": 0.0, "Hf": 0.05, "Mg": 0.0, "Ac": 0.01}, "lowest_empty_state_shares": {"O": 0.64, "Si": 0.14, "Hf": 0.01, "Mg": 0.06, "Ac": 0.15}, "threshold_shift_V": -1.561, "largest_force_left_eV_per_angstrom": 0.094, "dopants": {"Ac": {"effective_coordination_number": 5.6, "oxygen_bond_angstrom": 2.508, "share_of_its_oxygens_on_Si": 0.62, "share_of_its_oxygens_on_Hf": 0.65}, "Mg": {"effective_coordination_number": 3.8, "oxygen_bond_angstrom": 2.024, "share_of_its_oxygens_on_Si": 0.88, "share_of_its_oxygens_on_Hf": 0.0}}, "Si_O_Si_bridges": 38, "oxygens_on_one_Si": 20, "O_O_bonds": 0}, "structure_from_the_learned_potentials": {"cell_angstrom": [10.5, 10.5, 29.0], "elements": "O Si Si O O Si Si O O Si O O O O O O Si Si O O O O O Si O O O O O Si O O Si Si Si O O O O O Si O Si O O Si O Si O O O O O O Si Si Si O Si O Si O O O O O Si Si Si O O O O O O O Hf O O Hf Hf O Hf O Hf O O Hf O O O Hf O O Hf O Hf O O Hf O O O O Hf O O O Hf Hf O O O Hf O Hf O Hf O O O Hf O Hf O Hf O O O Hf O O Hf O O Hf O Hf O O O Hf O O O Mg Ac Mg Ac Ac O Ac Ac O O O O O Ac O O O O", "tags": "0111011010010010000011001111000001011000110100110100011000110100110110001221211212112121121222211112112222122112222121112112211212111221221121221111111111111111111", "positions_angstrom": [[3.617, 1.126, 7.219], [1.712, 1.417, 10.645], [8.694, 1.303, 12.015], [9.019, 10.478, 12.84], [2.63, 7.328, 5.392], [5.888, 5.69, 11.999], [5.961, 7.869, 16.533], [6.095, 4.151, 5.629], [5.613, 4.082, 12.029], [1.507, 3.139, 6.015], [9.418, 0.23, 5.846], [1.34, 7.89, 9.6], [2.141, 4.634, 5.776], [0.182, 6.115, 5.838], [6.129, 2.715, 9.935], [10.441, 2.784, 5.682], [6.279, 2.517, 5.819], [1.749, 6.162, 6.168], [7.219, 9.412, 6.698], [8.988, 1.961, 7.769], [8.965, 7.839, 13.421], [1.771, 2.797, 11.43], [2.459, 2.173, 5.118], [8.832, 9.543, 6.798], [7.432, 6.074, 12.442], [6.768, 7.885, 17.911], [9.5, 7.272, 10.835], [9.216, 3.721, 14.662], [9.32, 8.074, 6.402], [2.61, 7.685, 8.488], [4.846, 8.746, 6.159], [6.202, 2.205, 7.418], [6.778, 5.261, 6.62], [0.443, 7.666, 16.291], [9.443, 6.507, 6.774], [0.44, 1.274, 9.598], [7.318, 2.085, 12.215], [1.699, 2.822, 7.61], [9.465, 6.393, 8.405], [7.808, 2.2, 5.368], [10.421, 3.361, 13.65], [5.728, 6.278, 10.484], [3.26, 8.761, 5.935], [0.764, 5.402, 10.212], [5.09, 1.649, 5.103], [9.194, 1.832, 6.144], [2.98, 1.464, 9.624], [8.327, 7.464, 11.984], [9.324, 9.931, 8.297], [8.56, 0.81, 10.329], [3.969, 6.852, 8.801], [2.619, 8.9, 7.413], [6.53, 4.688, 8.119], [6.873, 8.235, 15.244], [5.895, 2.535, 11.553], [3.077, 2.262, 8.246], [6.088, 8.315, 7.065], [6.265, 6.781, 6.575], [0.062, 6.728, 9.689], [1.877, 0.169, 11.629], [3.602, 1.123, 5.588], [4.592, 8.755, 16.455], [8.343, 5.433, 6.275], [1.749, 6.509, 7.776], [9.892, 2.35, 12.446], [0.431, 6.04, 16.025], [5.746, 3.326, 8.496], [9.517, 0.987, 8.977], [5.021, 7.594, 9.868], [5.972, 8.356, 8.698], [3.092, 10.142, 5.085], [4.138, 3.494, 8.346], [3.193, 3.004, 16.616], [0.292, 7.986, 21.891], [0.341, 9.737, 23.846], [1.743, 9.409, 20.108], [1.707, 9.735, 22.371], [8.248, 1.251, 18.896], [5.902, 3.282, 15.581], [6.956, 2.728, 22.39], [0.054, 7.903, 19.82], [5.544, 0.983, 21.901], [6.302, 1.157, 19.477], [3.16, 0.396, 17.666], [9.548, 4.48, 23.482], [1.465, 6.351, 20.294], [8.4, 9.733, 23.911], [0.708, 4.557, 19.663], [7.294, 8.513, 11.36], [8.067, 4.478, 22.103], [6.055, 1.181, 17.57], [6.956, 6.23, 22.389], [3.142, 9.733, 23.906], [8.402, 6.233, 23.911], [1.707, 2.734, 22.369], [5.59, 4.598, 18.405], [5.975, 7.949, 19.749], [8.122, 4.524, 17.321], [4.279, 2.104, 19.542], [6.959, 9.73, 22.385], [6.599, 9.769, 20.223], [9.621, 9.612, 19.896], [5.586, 2.729, 23.862], [5.54, 4.478, 21.903], [1.706, 6.235, 22.371], [2.822, 7.986, 22.087], [0.889, 3.801, 17.689], [8.07, 7.98, 22.098], [9.546, 7.982, 23.481], [4.643, 3.986, 19.999], [6.822, 6.175, 20.27], [5.542, 7.974, 21.903], [8.4, 2.728, 23.915], [9.548, 0.982, 23.48], [5.586, 6.227, 23.862], [8.414, 9.518, 14.662], [0.29, 4.484, 21.89], [2.697, 9.158, 18.442], [4.643, 6.257, 12.833], [4.149, 8.057, 19.142], [0.343, 2.735, 23.847], [2.402, 2.223, 18.42], [9.458, 3.406, 19.717], [4.289, 4.483, 23.484], [5.585, 9.731, 23.852], [1.525, 4.255, 15.883], [9.563, 6.077, 19.388], [2.824, 0.983, 22.085], [6.717, 3.037, 20.229], [4.289, 7.982, 23.484], [5.588, 6.314, 16.091], [1.018, 8.024, 17.833], [10.03, 1.12, 19.804], [2.82, 4.487, 22.087], [0.342, 6.233, 23.848], [7.979, 4.68, 19.256], [0.295, 0.988, 21.889], [4.29, 0.982, 23.482], [1.465, 8.441, 15.286], [0.669, 1.128, 18.244], [8.073, 0.981, 22.095], [4.78, 4.455, 16.564], [3.143, 2.734, 23.898], [3.143, 6.236, 23.903], [2.893, 4.312, 19.153], [7.674, 9.411, 9.789], [8.309, 5.904, 15.319], [3.864, 10.278, 11.866], [1.111, 0.131, 14.008], [3.66, 7.605, 14.532], [1.385, 2.62, 20.254], [2.424, 4.892, 11.622], [4.818, 0.903, 15.595], [9.4, 8.083, 16.066], [1.045, 2.586, 14.636], [7.09, 0.448, 15.034], [4.785, 1.498, 11.981], [4.319, 8.666, 10.788], [8.297, 2.022, 16.526], [9.741, 0.227, 15.492], [3.501, 9.942, 13.842], [3.135, 5.349, 15.544], [0.78, 4.709, 13.346]]}, "structure_after_r2SCAN": {"cell_angstrom": [10.5, 10.5, 29.0], "elements": "O Si Si O O Si Si O O Si O O O O O O Si Si O O O O O Si O O O O O Si O O Si Si Si O O O O O Si O Si O O Si O Si O O O O O O Si Si Si O Si O Si O O O O O Si Si Si O O O O O O O Hf O O Hf Hf O Hf O Hf O O Hf O O O Hf O O Hf O Hf O O Hf O O O O Hf O O O Hf Hf O O O Hf O Hf O Hf O O O Hf O Hf O Hf O O O Hf O O Hf O O Hf O Hf O O O Hf O O O Mg Ac Mg Ac Ac O Ac Ac O O O O O Ac O O O O", "tags": "0111011010010010000011001111000001011000110100110100011000110100110110001221211212112121121222211112112222122112222121112112211212111221221121221111111111111111111", "positions_angstrom": [[3.617, 1.126, 7.219], [1.688, 1.408, 10.609], [8.632, 1.258, 11.959], [8.931, 10.384, 12.705], [2.63, 7.328, 5.392], [5.836, 5.638, 11.882], [5.834, 7.869, 16.375], [6.095, 4.151, 5.629], [5.532, 4.044, 11.943], [1.507, 3.139, 6.015], [9.418, 0.23, 5.846], [1.29, 7.942, 9.546], [2.141, 4.634, 5.776], [0.182, 6.115, 5.838], [6.132, 2.682, 9.904], [10.441, 2.784, 5.682], [6.279, 2.517, 5.819], [1.749, 6.162, 6.168], [7.219, 9.412, 6.698], [8.988, 1.961, 7.769], [8.913, 7.762, 13.325], [1.758, 2.778, 11.404], [2.459, 2.173, 5.118], [8.832, 9.543, 6.798], [7.385, 5.997, 12.328], [6.717, 7.9, 17.699], [9.265, 7.593, 10.625], [8.95, 3.663, 14.434], [9.32, 8.074, 6.402], [2.61, 7.685, 8.488], [4.846, 8.746, 6.159], [6.202, 2.205, 7.418], [6.778, 5.261, 6.62], [0.323, 7.633, 16.102], [9.443, 6.507, 6.774], [0.428, 1.305, 9.542], [7.287, 2.077, 12.157], [1.699, 2.822, 7.61], [9.465, 6.393, 8.405], [7.808, 2.2, 5.368], [10.255, 3.291, 13.593], [5.75, 6.251, 10.378], [3.26, 8.761, 5.935], [0.565, 5.584, 10.438], [5.09, 1.649, 5.103], [9.194, 1.832, 6.144], [2.969, 1.449, 9.601], [8.162, 7.452, 11.955], [9.324, 9.931, 8.297], [8.549, 0.772, 10.294], [3.969, 6.852, 8.801], [2.619, 8.9, 7.413], [6.53, 4.688, 8.119], [6.689, 8.215, 15.039], [5.856, 2.496, 11.511], [3.077, 2.262, 8.246], [6.088, 8.315, 7.065], [6.265, 6.781, 6.575], [-0.016, 6.852, 9.705], [1.82, 0.114, 11.518], [3.602, 1.123, 5.588], [4.446, 8.739, 16.369], [8.343, 5.433, 6.275], [1.749, 6.509, 7.776], [9.865, 2.264, 12.35], [0.322, 6.007, 15.889], [5.746, 3.326, 8.496], [9.501, 0.988, 8.971], [5.033, 7.605, 9.852], [5.972, 8.356, 8.698], [3.092, 10.142, 5.085], [4.138, 3.494, 8.346], [3.099, 2.997, 16.4], [0.264, 8.014, 21.67], [0.313, 9.765, 23.625], [1.739, 9.409, 19.867], [1.679, 9.763, 22.15], [8.193, 1.251, 18.756], [5.794, 3.345, 15.386], [6.927, 2.757, 22.169], [0.033, 7.924, 19.592], [5.516, 1.012, 21.68], [6.248, 1.171, 19.281], [3.102, 0.401, 17.506], [9.519, 4.508, 23.261], [1.444, 6.377, 20.078], [8.371, 9.761, 23.69], [0.673, 4.584, 19.44], [7.066, 8.485, 11.408], [8.039, 4.506, 21.882], [6.006, 1.174, 17.386], [6.927, 6.258, 22.168], [3.114, 9.762, 23.685], [8.373, 6.261, 23.69], [1.678, 2.762, 22.148], [5.538, 4.608, 18.186], [5.952, 7.961, 19.544], [8.097, 4.463, 17.182], [4.231, 2.142, 19.337], [6.931, 9.759, 22.164], [6.552, 9.784, 20.018], [9.604, 9.624, 19.705], [5.557, 2.757, 23.641], [5.512, 4.506, 21.682], [1.677, 6.264, 22.15], [2.793, 8.014, 21.866], [0.835, 3.816, 17.51], [8.042, 8.009, 21.877], [9.517, 8.01, 23.26], [4.593, 4.025, 19.776], [6.787, 6.189, 20.064], [5.513, 8.002, 21.682], [8.372, 2.756, 23.694], [9.52, 1.01, 23.259], [5.558, 6.255, 23.641], [8.291, 9.473, 14.545], [0.262, 4.512, 21.669], [2.698, 9.121, 18.204], [4.574, 6.23, 12.667], [4.122, 8.039, 18.998], [0.315, 2.763, 23.626], [2.348, 2.228, 18.217], [9.436, 3.399, 19.553], [4.26, 4.511, 23.263], [5.557, 9.759, 23.632], [1.424, 4.267, 15.683], [9.533, 6.083, 19.199], [2.796, 1.011, 21.864], [6.677, 3.06, 20.025], [4.261, 8.01, 23.263], [5.446, 6.319, 15.954], [0.977, 8.032, 17.603], [9.985, 1.145, 19.608], [2.792, 4.515, 21.866], [0.313, 6.261, 23.627], [7.954, 4.667, 19.096], [0.267, 1.017, 21.668], [4.262, 1.01, 23.261], [1.31, 8.366, 15.033], [0.595, 1.167, 18.039], [8.044, 1.009, 21.874], [4.649, 4.461, 16.376], [3.115, 2.762, 23.677], [3.115, 6.264, 23.682], [2.864, 4.358, 18.903], [8.043, 9.212, 9.962], [8.152, 5.866, 15.215], [3.815, 10.259, 11.788], [1.019, 0.113, 13.902], [3.592, 7.63, 14.362], [1.375, 2.654, 20.049], [2.359, 4.906, 11.723], [4.732, 0.942, 15.408], [9.265, 8.026, 15.958], [0.797, 2.51, 14.632], [7.002, 0.425, 14.855], [4.747, 1.466, 11.933], [4.21, 8.635, 10.722], [8.254, 1.984, 16.37], [9.635, 0.131, 15.362], [3.433, 9.953, 13.724], [3.039, 5.316, 15.236], [0.677, 4.622, 13.398]]}, "run_times": ["melt and quench of 2 cells with the learned potential PET-MAD, 64 runs (163 atoms): 2,132 to 4,833 s each on 4 vCPUs (AMD EPYC, Intel Xeon).", "r²SCAN relaxation, 127 runs (163 atoms): 269 to 2,180 s each on 16 vCPUs (AMD EPYC, Intel Xeon).", "HSE06 single point, 4 runs (163 atoms): 701 to 1,604 s each on 16 vCPUs (AMD EPYC, Intel Xeon)."]}